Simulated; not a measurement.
{"formula": "LiHgPO4", "space_group": "P-42_1m", "property": "infrared spectrum", "method": {"name": "r²SCAN, from the harmonic vibrations at Γ and the Born charges", "program": "dft", "known_error": "In our tests of r²SCAN on 200 measured infrared and Raman lines of 41 crystals, half of the frequencies were within 1.6% and nine in ten within 7%, soft ones worst, but no intensity was compared with a measurement."}, "notes": ["By symmetry, the optical modes are 6A1 + 3B1, seen in Raman spectra alone; 6B2 + 11E, seen in both Raman and infrared spectra; and 2A2, seen in neither.", "Only a few kinds of bond are examined in naming a mode's motion, so it may also stretch others.", "The lines are at their harmonic, transverse frequencies. Stability away from Γ wasn't calculated. Intensities are areas, averaged over directions and for a mole of the formula as it's written. A relative one has the largest as 100, and is null where symmetry forbids the line. Brackets give the direction of the field that is absorbed. Only the main shares of the kinetic energy are given.", "The values leave out spin–orbit coupling.", "The remaining notes are on the crystal's structure and ground state.", "The gap in r²SCAN is typically 20 to 30% too narrow, by our tests."], "structure": {"cell": {"a": 4.606, "c": 8.086}, "sites": [["Li", "2a", 0, 0, 0], ["Hg", "2c", 0, 0.5, 0.3363], ["P", "2c", 0, 0.5, 0.7621], ["O", "4e", 0.1836, 0.6836, 0.6396], ["O", "4e", 0.3072, 0.8072, 0.1287]], "relaxed_in": "r²SCAN", "starting_structure": "a measured one from the Crystallography Open Database"}, "values": {"infrared_active_lines": 17, "strongest_line_cm-1": 959, "its_intensity_km_per_mol": 1690, "total_intensity_km_per_mol": 4539, "highest_polar_longitudinal_frequency_cm-1": 1106, "lines": [{"frequency_cm-1": 52, "symmetry": "E (⊥ c)", "relative_intensity": 0, "raman_active": true, "kinetic_energy": "Hg 89%"}, {"frequency_cm-1": 70, "symmetry": "A1", "relative_intensity": null, "raman_active": true, "kinetic_energy": "Hg 99%"}, {"frequency_cm-1": 103, "symmetry": "E (⊥ c)", "relative_intensity": 6, "raman_active": true, "kinetic_energy": "O 55%, Hg 25%"}, {"frequency_cm-1": 123, "symmetry": "B2 (∥ c)", "relative_intensity": 4, "raman_active": true, "kinetic_energy": "O 43%, Hg 33%, P 22%", "motion": "shifts PO₄ groups"}, {"frequency_cm-1": 151, "symmetry": "E (⊥ c)", "relative_intensity": 0, "raman_active": true, "kinetic_energy": "O 78%"}, {"frequency_cm-1": 152, "symmetry": "B1", "relative_intensity": null, "raman_active": true, "kinetic_energy": "O 97%", "motion": "turns PO₄ groups"}, {"frequency_cm-1": 183, "symmetry": "A1", "relative_intensity": null, "raman_active": true, "kinetic_energy": "O 60%, P 39%", "motion": "shifts PO₄ groups"}, {"frequency_cm-1": 196, "symmetry": "A2", "relative_intensity": null, "raman_active": false, "kinetic_energy": "O 100%", "motion": "turns PO₄ groups"}, {"frequency_cm-1": 200, "symmetry": "E (⊥ c)", "relative_intensity": 2, "raman_active": true, "kinetic_energy": "O 94%", "motion": "turns PO₄ groups"}, {"frequency_cm-1": 371, "symmetry": "B1", "relative_intensity": null, "raman_active": true, "kinetic_energy": "Li 60%, O 40%"}, {"frequency_cm-1": 384, "symmetry": "E (⊥ c)", "relative_intensity": 10, "raman_active": true, "kinetic_energy": "Li 63%, O 32%"}, {"frequency_cm-1": 402, "symmetry": "E (⊥ c)", "relative_intensity": 10, "raman_active": true, "kinetic_energy": "O 49%, Li 31%"}, {"frequency_cm-1": 411, "symmetry": "B2 (∥ c)", "relative_intensity": 11, "raman_active": true, "kinetic_energy": "Li 57%, O 42%"}, {"frequency_cm-1": 426, "symmetry": "E (⊥ c)", "relative_intensity": 9, "raman_active": true, "kinetic_energy": "Li 61%, O 24%"}, {"frequency_cm-1": 429, "symmetry": "A2", "relative_intensity": null, "raman_active": false, "kinetic_energy": "O 100%", "motion": "bends PO₄ groups"}, {"frequency_cm-1": 437, "symmetry": "B1", "relative_intensity": null, "raman_active": true, "kinetic_energy": "O 63%, Li 37%"}, {"frequency_cm-1": 462, "symmetry": "A1", "relative_intensity": null, "raman_active": true, "kinetic_energy": "O 100%", "motion": "bends PO₄ groups"}, {"frequency_cm-1": 507, "symmetry": "B2 (∥ c)", "relative_intensity": 14, "raman_active": true, "kinetic_energy": "O 68%, Li 28%", "motion": "bends PO₄ groups"}, {"frequency_cm-1": 525, "symmetry": "E (⊥ c)", "relative_intensity": 8, "raman_active": true, "kinetic_energy": "O 55%, P 24%, Li 20%", "motion": "bends PO₄ groups"}, {"frequency_cm-1": 567, "symmetry": "E (⊥ c)", "relative_intensity": 9, "raman_active": true, "kinetic_energy": "O 64%, P 26%", "motion": "bends PO₄ groups"}, {"frequency_cm-1": 602, "symmetry": "A1", "relative_intensity": null, "raman_active": true, "kinetic_energy": "O 81%, P 19%", "motion": "bends PO₄ groups"}, {"frequency_cm-1": 608, "symmetry": "B2 (∥ c)", "relative_intensity": 3, "raman_active": true, "kinetic_energy": "O 66%, P 24%", "motion": "bends PO₄ groups"}, {"frequency_cm-1": 955, "symmetry": "A1", "relative_intensity": null, "raman_active": true, "kinetic_energy": "O 100%", "motion": "stretches P–O symmetrically"}, {"frequency_cm-1": 958, "symmetry": "B2 (∥ c)", "relative_intensity": 1, "raman_active": true, "kinetic_energy": "O 99%", "motion": "stretches P–O symmetrically"}, {"frequency_cm-1": 959, "symmetry": "E (⊥ c)", "relative_intensity": 100, "raman_active": true, "kinetic_energy": "O 63%, P 37%", "motion": "stretches P–O antisymmetrically"}, {"frequency_cm-1": 1005, "symmetry": "B2 (∥ c)", "relative_intensity": 33, "raman_active": true, "kinetic_energy": "O 60%, P 40%", "motion": "stretches P–O antisymmetrically"}, {"frequency_cm-1": 1037, "symmetry": "E (⊥ c)", "relative_intensity": 47, "raman_active": true, "kinetic_energy": "O 57%, P 43%", "motion": "stretches P–O antisymmetrically"}, {"frequency_cm-1": 1065, "symmetry": "A1", "relative_intensity": null, "raman_active": true, "kinetic_energy": "O 58%, P 42%", "motion": "stretches P–O antisymmetrically"}]}, "ground_state": {"method": "r²SCAN", "program": "dft", "energy_above_hull_meV_per_atom": 0, "magnetic_order": "none"}, "notes_on_the_results": {"notes": ["The Born charges, as means over directions and each element's atoms, are 1.10 for Li, 2.39 for Hg, 3.58 for P and −1.77 for O. A line's dipole needn't follow from the mean Born charges, since their principal values run from 1.94 to 3.04 for Hg and from −3.11 to −1.03 for O."]}, "run_times": {"this_property": ["r²SCAN DFPT Γ-point phonons, permittivity and Born charges with their ground state (14 atoms, 75 k-points, further k-points of its own for the field's response): 31 s on 16 vCPUs (AMD EPYC)."]}}